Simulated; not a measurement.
{"property": "adsorption energy", "adsorbate": "HNMe2", "adsorbate_name": "dimethylamine", "adsorbate_formula": "C2H7N", "surface": "bare amorphous InGaZnO₄", "definition": "The energy of the slab with one adsorbate, less those of the relaxed clean slab and the free adsorbate, so that a negative one means binding. It has no zero-point, thermal or spin–orbit term.", "method": "Plane-wave PAW DFT, with a dipole correction and Gaussian smearing of 0.01 eV, extrapolated to none. r²SCAN+rVV10 relaxed the slabs at a cutoff of 570 eV with the Γ point. rev-vdW-DF2, RPBE-D3, HSE06-D3 and ωB97M-V are self-consistent single points on those structures, at 510 eV (570 for ωB97M-V). D3 is the dftd3 library's, with zero damping for RPBE and Becke–Johnson damping for HSE06. The free adsorbate is in a box, at Γ, relaxed from a conformer that the learned potential OrbMol chose. The DFT code's cutoffs are the middle of a smooth edge, and its single points have its search for lower electronic states. The slab's runs have no spin, and that with the adsorbate was tested for a magnetic state.", "slab": "The slab was cut from a glass that the learned potential PET-MAD-S 1.6 quenched from the melt, and that r²SCAN+rVV10 relaxed to zero stress. Its lower part is held, and carries three split water molecules. That potential placed the water, and annealed the slab, and r²SCAN+rVV10 then chose among several forms. Its cell has 51 O, 12 Zn, 12 In, 12 Ga and 6 H, and one adsorbate on one side, which is 0.86 per nm².", "search": "The learned potential PET-MAD with D3 proposed poses from 80 starts and 48 further moves. DFT took a few steps in 10 trials, and went on to relax 4. The search was for the whole molecule, and didn't look for its reactions, whose products may lie much lower. Starts were put in contact, so a barrier may lie between the gas and a structure here.", "known_errors": "Against 25 measured energies of small molecules on bare MgO, TiO₂ and ZnO, r²SCAN+rVV10 passed our check. It missed them by 0.12 eV on average (20% of their mean), always binding too strongly, and changes between like cases by 0.08 eV (23%). The other methods' errors in the energies were 9% in rev-vdW-DF2, 17% in RPBE-D3, 24% in HSE06-D3 and 19% in ωB97M-V. None of those faces was a glass, so this case counts as unchecked. In 76 adsorptions of molecules on silicon and, less often, its oxide and nitride, mostly weak ones, the mean differences from our values corrected to CCSD(T) were 8% (0.05 eV) for r²SCAN+rVV10, 10% for rev-vdW-DF2, 12% for ωB97M-V, 15% for RPBE-D3 and 17% for HSE06-D3. In 70 random cases, two searches that were at least as thorough as this one differed by over 0.05 eV in five (by up to 1.2 eV, or about 50%), and in a sixth only one of them found a minimum with the molecule whole. So a lower structure is missed in a few per cent or more. In 25 cases, 1.3 to 2 times the area moved the energy by 0.02 eV on average (1%), and 0.19 at most. In 27 cases on nine crystalline faces, a slab half as thick again moved it by 0.01 eV on average (1%) and 0.08 at most, but on rutile TiO₂(110) the thickness moved it by up to 0.3 eV (12%). ", "notes": ["This is one patch of 1.2 nm² of one glass, whose sites differ from each other and from other patches'."], "adsorption_energy_eV": {"r²SCAN+rVV10": -1.93, "rev-vdW-DF2": -1.74, "RPBE-D3": -1.78, "HSE06-D3": -1.88, "ωB97M-V": -1.91}, "agreement": "The 5 functionals agree on the sign. They span 0.19 eV, or 10% of r²SCAN+rVV10's value.", "log10_of_the_desorption_rate_per_s": {"about": "Only an estimate, which takes the binding energy for the barrier. Its prefactor of 1e16 per second is assumed, and could be off by two or three powers of ten. Each 0.1 eV of error in the energy is about another, and r²SCAN+rVV10 mostly binds too strongly, so the true rate is probably higher, and may lie outside the range. A reaction may come first.", "150 °C": {"r²SCAN+rVV10": -7, "range_over_the_functionals": [-7, -5]}, "300 °C": {"r²SCAN+rVV10": -1, "range_over_the_functionals": [-1, 1]}}, "in_r²SCAN+rVV10": {"geometry": {"about": "A bond here is a distance within 0.4 Å of the sum of two covalent radii, or 0.3 Å with H.", "binding": "Its N is bonded to 1 Zn of the surface. It donates 1 hydrogen bond.", "bonds_to_the_surface": {"adsorbate N (which had bonds to 2 C and 1 H) to surface Zn (which had bonds to 3 O)": {"ang": [2.04], "bond_index_ICOBI": [0.26]}}, "hydrogen_bonds_ang": [{"adsorbate N–H···O": 2.04}], "height_of_its_lowest_N_over_the_outermost_O_ang": 0.36, "its_most_changed_bonds_free_and_adsorbed_ang": {"C–N": [[1.452, 1.478], [1.452, 1.47]], "N–H": [[1.012, 1.029]], "C–H": [[1.103, 1.093], [1.103, 1.094], [1.09, 1.092], [1.092, 1.091]]}, "angles_free_and_adsorbed_deg": {"at its bonded N": [[109.4, 109.4, 112.1], [108.8, 109.3, 111.2]]}, "largest_move_in_the_slab_but_for_H_ang": {"Zn": 0.35}, "shortest_distance_to_its_periodic_images_ang": 7.22}, "parts_of_the_energy_eV": {"straining_the_slab": 0.29, "straining_the_adsorbate": 0.03, "joining_the_two_in_those_shapes": -2.25}, "rVV10's_term_within_the_whole_eV": -0.26, "bader_charges_e": {"net_on_the_adsorbate's_atoms": 0.14, "at_its_closest_bonds_before_and_after": {"adsorbate N (which had bonds to 2 C and 1 H)": [-1.03, -1.11], "surface Zn (which had bonds to 3 O)": [1.28, 1.29]}}, "dipole_of_the_free_adsorbate_debye": 0.97, "shift_of_the_vacuum_level_on_adsorption_eV": -0.94, "other_relaxed_structures": [{"binding": "Its N is bonded to 1 Zn of the surface.", "closest_bonds": ["adsorbate N (which had bonds to 2 C and 1 H) to surface Zn (which had bonds to 3 O), 2.04 Å"], "energy_from_the_same_zero_eV": -1.84}, {"binding": "Its N is bonded to 1 Ga of the surface. It donates 1 hydrogen bond.", "closest_bonds": ["adsorbate N (which had bonds to 2 C and 1 H) to surface Ga (which had bonds to 4 O), 2.12 Å"], "energy_from_the_same_zero_eV": -1.68}], "structure": {"about": "In Å, from the slab's nearest atom, with z along the outward normal.", "cell_ang": [[10.829, 0.0, 0.0], [0.318, 10.751, 0.0], [0.0, 0.0, 32.0]], "adsorbate": ["C -0.86 0.60 2.64", "N -0.10 -0.49 1.97", "C 1.19 -0.71 2.64", "H -1.82 0.72 2.13", "H -1.03 0.37 3.69", "H -0.29 1.52 2.55", "H -0.66 -1.35 2.01", "H 1.69 -1.58 2.20", "H 1.07 -0.89 3.71", "H 1.82 0.17 2.50"], "nearest_atoms_of_the_slab": ["Zn 0.00 0.00 0.00", "O -1.83 -2.85 1.26", "Zn 2.27 -2.82 0.00", "O -1.87 -0.21 -0.59", "Ga -2.30 -1.94 -0.27", "O 1.09 -4.01 0.75", "O 0.31 1.84 -0.37", "O 1.31 -1.28 -0.90", "Ga -0.76 -4.03 0.35", "O 3.97 -2.13 -0.08", "O 2.25 3.72 1.62", "Zn 3.32 -0.46 -0.76", "O 3.12 1.38 -0.71", "O -2.53 2.80 -0.81", "O -1.04 -3.08 -1.21", "Ga -0.79 3.29 -0.71"]}}, "orbital_levels_from_the_vacuum_eV": {"about": "A thin slab's edges differ from a thick crystal's, and may be those of either face. An empty level within 1.2 eV of the vacuum is left out.", "r²SCAN+rVV10": {"clean_slab_over_the_whole_zone": {"highest_filled": -7.22, "lowest_empty": -5.28}, "free_adsorbate": {"highest_filled": -5.28}, "with_the_adsorbate_on_the_mesh": {"highest_filled": -6.41, "lowest_empty": -4.33, "shares_of_those_on_the_adsorbate": [0.0, 0.01]}}, "HSE06": {"clean_slab_over_the_whole_zone": {"highest_filled": -8.01, "lowest_empty": -4.99}, "free_adsorbate": {"highest_filled": -6.07}, "with_the_adsorbate_on_the_mesh": {"highest_filled": -7.23, "lowest_empty": -4.04, "shares_of_those_on_the_adsorbate": [0.0, 0.01]}}}, "runs_below": "They are those on the slab with its adsorbate, and any that ran out of memory. The references' had like inputs, and are left out with their warnings. The first steps were stopped after six on purpose, which the DFT code can call a failure.", "run_times": ["search for poses with the learned potential PET-MAD-S 1.6.0 and D3 (103 atoms): 1,355 s on 16 vCPUs (AMD EPYC).", "r²SCAN+rVV10 first steps from several poses in the DFT code, 3 runs (103 atoms): 213 to 456 s each on 8 vCPUs (AMD EPYC).", "r²SCAN+rVV10 relaxation, 4 runs (103 atoms): 40 to 224 s each on 8 vCPUs (AMD EPYC).", "r²SCAN+rVV10 single point, 3 runs (103 atoms): 132 to 230 s each on 8 vCPUs (AMD EPYC).", "rev-vdW-DF2 and RPBE single points (103 atoms): 51 s on 8 vCPUs (AMD EPYC).", "HSE06 single point (103 atoms): 17 s on one H200.", "ωB97M-V single point (103 atoms): 18 s on one H200."]}